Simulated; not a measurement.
{"formula": "LaCeSi3", "space_group": "Cmcm", "property": "magnetic ground state among collinear orders", "method": {"name": "r²SCAN", "program": "dft", "known_error": "On compounds of Ce, Yb and the actinides in our tests, it told rightly whether a magnet has a net moment or is an antiferromagnet in 29 of 41, and gave moments to 30 of 43 that have no magnetic order. Its competing phases and elements may have used any of our builds. Put on one zero, their energies agreed within 0.13 meV per atom in nine of ten, but about one magnetic run in fifty ended in another state."}, "notes": ["The moments are spins alone, and a site's is that within a sphere whose radius is about 0.4 of its atom's shortest bond.", "r²SCAN leaves the 4f electron of trivalent Ce at the Fermi level, which can make an insulator a metal. A partly filled 4f shell has several states in r²SCAN, and a calculation can end in one that is up to 0.1 eV per atom above the lowest.", "r²SCAN can give a metal moments that are too large, or that the real one lacks, and can choose the wrong order.", "The moment on Ce is the spin alone, without the orbital moment, which opposes the spin and is usually larger."], "caution": "Some of these results are doubtful; see the notes after them.", "values": {"magnetic_order": "antiferromagnetic", "kind_of_order_is_decided_in_this_method": true, "net_moment_μB_per_formula_unit": 0.0, "site_moments_μB": {"Ce": [0.88, -0.88]}, "list_of_orders": [{"order": "the ground state's order (spins opposed in half of the Ce–Ce pairs at 3.86 Å, all at 4.03 Å, none at 4.47 Å and half at 10.33 Å)", "energy_meV_per_magnetic_atom": -9.0}, {"order": "spins opposed in all of the Ce–Ce pairs at 3.86 Å, none at 4.03 Å, none at 4.47 Å and none at 10.33 Å", "energy_meV_per_magnetic_atom": -2.2}, {"order": "spins opposed in all of the Ce–Ce pairs at 3.86 Å, none at 4.03 Å, none at 4.47 Å and all at 10.33 Å", "energy_meV_per_magnetic_atom": -0.7}, {"order": "spins opposed in half of the Ce–Ce pairs at 3.86 Å, all at 4.03 Å, all at 4.47 Å and half at 10.33 Å", "energy_meV_per_magnetic_atom": -0.6}, {"order": "parallel spins", "energy_meV_per_magnetic_atom": 0}]}, "structure": {"cell": {"a": 4.474, "b": 25.102, "c": 4.026}, "sites": [["La", "4c", 0, 0.0691, 0.25], ["Ce", "4c", 0, 0.7987, 0.25], ["Si", "4c", 0, 0.3806, 0.25], ["Si", "4c", 0, 0.4754, 0.25], ["Si", "4c", 0, 0.6748, 0.25]], "relaxed_in": "r²SCAN", "starting_structure": "a calculated one from the Alexandria database"}, "ground_state": {"method": "r²SCAN", "program": "dft", "energy_above_hull_meV_per_atom": 16}, "notes_on_the_results": {"notes": ["By their coarse meshes of k-points, the list's energies can be several meV off.", "Spins are opposed in half of the Ce–Ce pairs at 3.88 Å and in all at 4.03 Å. The spins form (001) layers 2.0 Å apart, two up and two down.", "This is the lowest state found from nine collinear starts. The list's distances and energies, per Ce, are from rougher runs with fewer k-points, on the structure relaxed from parallel spins. With the two compared states relaxed and with the full k-points, this state lies 8.7 meV per Ce below parallel spins. The list leaves out further states, from +0.9 up."]}}